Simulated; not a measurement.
{"formula": "Ti2Sn", "space_group": "P6_3/mmc", "property": "core-level shift in X-ray photoemission", "of": {"line": "Sn 3d", "reference": "white tin, in space group 141"}, "method": {"name": "r²SCAN without spin–orbit coupling, with a core electron lifted to the Fermi level on one atom in a supercell of 48 atoms, and the valence electrons relaxed (ΔSCF). Our own script subtracts the reference crystal's result", "program": "VASP 6.6.1", "known_error": "In our tests on 43 lines of metals it missed the measured shifts by 0.3 eV on average, and Pd's and Pt's in intermetallics were about 0.6 too high."}, "notes": ["A positive shift is a higher binding energy than the reference's. The initial-state part is from the level's depth in the ground state, and the screening part is positive where the hole is screened less well than in the reference. Satellites, vibrations and surfaces are left out.", "The level's depth is from the crystal's own cell, and the screening part from two runs of the supercell with the same settings, with the hole and without. There the hole's atom is a species of its own, and the others may have softer PAW files.", "The reference was calculated at its measured structure.", "The remaining notes are on the crystal's structure and ground state.", "A real form can lie above another if it is made at high pressure or temperature. DFT can also misrank two forms, as r²SCAN puts rutile above anatase, and hcp Co above bcc."], "caution": "The crystal's structure or ground state is in some doubt; see the notes after the results.", "structure": {"cell": {"a": 4.734, "c": 5.626}, "sites": [["Ti", "2a", 0, 0, 0], ["Ti", "2c", "1/3", "2/3", 0.25], ["Sn", "2d", "1/3", "2/3", 0.75]], "relaxed_in": "r²SCAN", "starting_structure": "a measured one from the Crystallography Open Database"}, "values": {"binding_energy_from_the_fermi_level_eV": 484.8, "binding_energy_shift_eV": -0.1, "initial_state_part_eV": -0.37, "screening_part_eV": 0.27, "counted_from": "the Fermi level", "reference_counted_from": "the Fermi level"}, "ground_state": {"method": "r²SCAN", "program": "our DFT code", "energy_above_hull_meV_per_atom": 14, "magnetic_order": "none"}, "notes_on_the_results": {"notes": ["The remaining notes are on the crystal's structure and ground state.", "The crystal lies 14 meV per atom above another structure of this formula, one from Alexandria in space group Pnma."]}, "run_times": {"this_property": ["VASP, r²SCAN ground state with its core levels, 2 runs: 51 s (2 atoms, 4,320 k-points) and 1.8 min (6 atoms, 1,089 k-points) on 16 vCPUs (AMD EPYC).", "VASP, r²SCAN ΔSCF core-level binding energy from a ground state and a core-hole run, 2 runs: 2.8 min (32 atoms, 3×3×3 k-mesh) and 15 min (48 atoms, 48 k-points) on 16 vCPUs (AMD EPYC).", "Together these used 5.4 vCPU-hours.", "Its runs, timed or not, include those on its reference."]}}